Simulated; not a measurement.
{"material": "monolayer ZrSe₂ on CoSi₂(111)", "family": "contacts to monolayer semiconductors", "design": {"channel": "ZrSe2", "contact": "CoSi2", "face": null}, "system": "monolayer ZrSe₂ on CoSi₂(111)", "channel": "ZrSe₂", "contact": "CoSi₂", "contact_structure": "fluorite", "contact_face": "(111)", "method": "One unstrained sheet on a slab of the contact, relaxed in r²SCAN+rVV10 by our DFT code, with 0.1 eV of Gaussian smearing, from a structure that the learned potential PET-MAD had chosen and relaxed. The free sheet's HSE06 band edges, with spin–orbit shifts from r²SCAN in VASP, are placed by the electrostatic potential at the sheet's innermost atoms. The values are the cells' weighted mean.", "check_against_measurements": {"summary": "Against published spectra of 18 monolayers on clean conductors (such as those of Bruix et al.), hole barriers were 0.20 eV off (root mean square, and 0.64 at worst), and the change from one channel to another 0.13 eV off, while three monolayer transistors' electron barriers (Xing et al. and Liu et al.) were 0.16 to 0.63 eV under the calculated ones. The change from one contact to another is much less sure: in those spectra it was 0.23 eV off, no better than predicting no change (0.20), and in devices, mostly of thicker flakes that were calculated as one sheet, it was 0.34 eV off against 0.42, a gain that rests on one laboratory's series, with only 5 of 14 large calculated changes measured at half their size or more. One more measured contact gave no result, as its relaxation didn't settle. A later comparison, with one spectrum each of MoSSe, WSSe, PtTe₂, phosphorene, arsenene and PbI₂ (such as that of Sakano et al.), was worse: their hole barriers were 0.38 eV off (0.73 for phosphorene), and a change of channel 0.41 eV, against 0.73 for predicting none. Beyond those, only the dichalcogenides of Mo and W, PtSe₂, InSe and GaSe were compared. The other properties, the metallic compounds and most of the other contacts weren't.", "properties": {"electron barrier": {"bar": "missed, with an error of 0.23 eV in a change of contact in spectra, against 0.20 for predicting no change, though it met the bar in devices and, over all the spectra, for a change of channel", "least_change_taken_as_resolved": "0.45 eV"}, "hole barrier": {"bar": "missed, with an error of 0.23 eV in a change of contact in spectra, against 0.20 for predicting no change, though it met the bar in devices and, over all the spectra, for a change of channel", "least_change_taken_as_resolved": "0.45 eV"}}, "failed": {"a barrier's change between two contacts, against spectra": "an error in a change of 0.23 eV, against a bar of 0.40 and 0.20 for predicting no change, though it beat that against devices"}}, "limits": "This is an ideal, clean and static contact to an undoped sheet, unlike a metal that is evaporated straight onto one. The free sheet's edges are moved rigidly, which leaves out the contact's screening of the gap and the mixing of their states. Barriers read from transistors can be far lower. Only pure Fe, Co and Ni have spin, and no charge density wave is looked for, though a contact's free top layer can relax into one. The sheet can shift one thin slab's work function by up to about 0.3 eV.", "caution": "Some of these results are doubtful; see the notes after them.", "definitions": "The electron barrier is the sheet's conduction edge less the Fermi level, and the hole barrier the Fermi level less its valence edge. The spacing is between the two facing planes of atoms. The work of separation parts the two without letting either relax.", "free_sheet": {"structure": "1T", "lattice_A": [3.792, 3.792], "ionisation_energy_eV": 6.015, "electron_affinity_eV": 4.972}, "values": {"electron_barrier_eV": 0.304, "hole_barrier_eV": 0.739, "work_function_of_slab_underside_eV": 5.203, "vacuum_level_change_on_adding_sheet_eV": -0.181, "rigid_work_of_separation_J_per_m2": 0.71, "spacing_between_outer_planes_A": 2.543}, "cells": [{"contact_thickness": "9 planes", "contact_strains": [0.0106, 0.0106], "area_A2": 12.45, "weight": 0.5, "values": {"electron_barrier_eV": 0.293, "hole_barrier_eV": 0.749, "work_function_of_slab_underside_eV": 5.121, "vacuum_level_change_on_adding_sheet_eV": -0.144, "rigid_work_of_separation_J_per_m2": 0.828, "spacing_between_outer_planes_A": 2.494}, "largest_force_eV_per_A": 0.018, "structure_from_learned_potential": {"cell_A": [[3.792, 0.0, 0.0], [-1.896, 3.284, 0.0], [0.0, 0.0, 27.326]], "symbols": ["Zr", "Se", "Se", "Si", "Co", "Si", "Si", "Co", "Si", "Si", "Co", "Si"], "positions_A": [[0.013, 2.192, 18.768], [0.017, 4.382, 20.326], [1.912, 3.286, 17.173], [0.002, -0.002, 14.315], [0.002, 2.185, 13.687], [1.899, 1.091, 12.989], [0.0, 2.19, 11.425], [1.896, 1.095, 10.673], [0.0, 0.0, 9.908], [1.896, 1.095, 8.362], [0.0, 0.0, 7.608], [0.0, 2.19, 7.0]]}, "structure_after_dft": {"cell_A": [[3.792, 0.0, 0.0], [-1.896, 3.284, 0.0], [0.0, 0.0, 27.326]], "symbols": ["Zr", "Se", "Se", "Si", "Co", "Si", "Si", "Co", "Si", "Si", "Co", "Si"], "positions_A": [[-0.002, 2.183, 18.476], [-0.002, 4.372, 20.008], [1.894, 3.278, 16.834], [-0.0, -0.008, 14.339], [-0.0, 2.182, 13.666], [1.896, 1.087, 13.128], [0.0, 2.19, 11.418], [1.896, 1.095, 10.802], [0.0, 0.0, 10.046], [1.896, 1.095, 8.476], [0.0, 0.0, 7.788], [0.0, 2.19, 7.141]]}}, {"contact_thickness": "12 planes", "contact_strains": [0.0106, 0.0106], "area_A2": 12.45, "weight": 0.5, "values": {"electron_barrier_eV": 0.314, "hole_barrier_eV": 0.728, "work_function_of_slab_underside_eV": 5.284, "vacuum_level_change_on_adding_sheet_eV": -0.218, "rigid_work_of_separation_J_per_m2": 0.591, "spacing_between_outer_planes_A": 2.591}, "largest_force_eV_per_A": 0.013, "structure_from_learned_potential": {"cell_A": [[3.792, 0.0, 0.0], [-1.896, 3.284, 0.0], [0.0, 0.0, 30.357]], "symbols": ["Zr", "Se", "Se", "Si", "Co", "Si", "Si", "Co", "Si", "Si", "Co", "Si", "Si", "Co", "Si"], "positions_A": [[1.9, -1.09, 21.799], [1.904, 1.101, 23.357], [3.799, 0.004, 20.203], [-0.004, -0.002, 17.35], [-0.004, 2.184, 16.72], [1.893, 1.092, 16.029], [0.0, 2.19, 14.46], [1.896, 1.095, 13.718], [0.0, 0.0, 12.972], [1.896, 1.095, 11.417], [0.0, 0.0, 10.671], [0.0, 2.19, 9.906], [0.0, 0.0, 8.362], [0.0, 2.19, 7.607], [1.896, 1.095, 7.0]]}, "structure_after_dft": {"cell_A": [[3.792, 0.0, 0.0], [-1.896, 3.284, 0.0], [0.0, 0.0, 30.357]], "symbols": ["Zr", "Se", "Se", "Si", "Co", "Si", "Si", "Co", "Si", "Si", "Co", "Si", "Si", "Co", "Si"], "positions_A": [[1.899, -1.092, 21.6], [1.899, 1.098, 23.14], [3.795, 0.003, 19.97], [-0.0, 0.0, 17.379], [-0.0, 2.19, 16.709], [1.896, 1.095, 16.08], [0.0, 2.19, 14.45], [1.896, 1.095, 13.771], [0.0, 0.0, 13.047], [1.896, 1.095, 11.448], [0.0, 0.0, 10.76], [0.0, 2.19, 9.994], [0.0, 0.0, 8.453], [0.0, 2.19, 7.716], [1.896, 1.095, 7.086]]}}], "notes_on_the_results": {"known_limit": "For monolayer ZrSe₂ on CoSi₂(111), the barriers depend on where in the sheet its HSE06 edges are lined up. If r²SCAN+rVV10's potential is read at the face that is away from the contact, in place of the innermost atoms, the electron barrier is about 0.27 eV lower, and the hole barrier as much higher, which is 26% of the sheet's gap. Which reading is the better is untested here, so that is an uncertainty, and not a correction. Both come from the same runs of our DFT code, and differ because the contact doesn't shift the potential evenly through the sheet."}, "run_times": ["starting structure from the learned potential PET-MAD, 2 runs (12 to 15 atoms): 23 to 26 s each on 16 vCPUs (AMD EPYC).", "r²SCAN+rVV10 relaxation in our DFT code, 2 runs (12 to 15 atoms): 40 to 43 s each on 16 vCPUs (AMD EPYC).", "r²SCAN+rVV10 single point in our DFT code, 2 runs (12 to 15 atoms): 33 to 68 s each on 16 vCPUs (AMD EPYC, Intel Xeon).", "r²SCAN+rVV10 single points on the whole and its two parts in our DFT code, 2 runs (12 to 15 atoms): 28 to 30 s each on 16 vCPUs (AMD EPYC)."]}